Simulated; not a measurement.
{"series": "Defects on Ga's site in GaN, at a charge of +3, as scatterers of heat", "what_changes": "the guest", "about": "These values are gathered from the members' own records, and the series may have further members that aren't given here. A pair of members is compared in the methods that have both. The methods disagree on it if two put it in opposite orders, each by more than any stated margin, and it's otherwise too close to tell if one is within that margin. Signs are counted likewise. A percentage is null where the mean size is within the margin. Agreement between methods doesn't show that they're right.", "quantities": [{"quantity": "the thermal resistivity that 1e20 defects per cm³ add at 300 K, in m K/kW", "methods_and_checks": ["Each value is from VASP's force constants in that method, our T-matrix for one defect, and phono3py's Boltzmann equation, with our own sum over the three lowest branches. HSE06 and PBEsol take part of their force constants from r²SCAN, so the three aren't independent. Scattering by free carriers is left out, and for dopants that give them the measured added resistivity is typically four times r²SCAN's. For other impurities r²SCAN's is typically off by a factor of 1.6, either way. Both missed our pass mark of 1.5. Defects nearly always lower the conductivity, so the tally of signs says little here."], "members": [{"member": "Mo", "r²SCAN": 4.08, "HSE06": 4.07, "PBEsol": 4.3}, {"member": "W", "r²SCAN": 7.47, "HSE06": 7.25, "PBEsol": 7.76}], "agreement": {"all methods": {"on_each_member's_sign": {"agree": 2, "disagree": 0}, "on_each_pair's_order": {"agree": 1, "disagree": 0}}, "HSE06 against r²SCAN": {"on_each_member's_sign": {"agree": 2, "disagree": 0}, "on_each_pair's_order": {"agree": 1, "disagree": 0}, "mean_difference": -0.115, "mean_absolute_difference_as_percent_of_the_mean_size": 2.0, "mean_absolute_difference_in_changes_between_members_as_percent_of_their_mean_size": 6.2}, "PBEsol against r²SCAN": {"on_each_member's_sign": {"agree": 2, "disagree": 0}, "on_each_pair's_order": {"agree": 1, "disagree": 0}, "mean_difference": 0.255, "mean_absolute_difference_as_percent_of_the_mean_size": 4.4, "mean_absolute_difference_in_changes_between_members_as_percent_of_their_mean_size": 2.1}}}, {"quantity": "the fall in the conductivity, as a mean over directions, at 300 K with 1e20 defects per cm³, in per cent", "methods_and_checks": ["Each value is from VASP's force constants in that method, our T-matrix for one defect, and phono3py's Boltzmann equation, with our own sum over the three lowest branches. HSE06 and PBEsol take part of their force constants from r²SCAN, so the three aren't independent. Scattering by free carriers is left out, and for dopants that give them the measured added resistivity is typically four times r²SCAN's. For other impurities r²SCAN's is typically off by a factor of 1.6, either way. Both missed our pass mark of 1.5. Defects nearly always lower the conductivity, so the tally of signs says little here."], "members": [{"member": "Mo", "r²SCAN": 49.1, "HSE06": 48.8, "PBEsol": 48.7}, {"member": "W", "r²SCAN": 63.8, "HSE06": 63.0, "PBEsol": 63.2}], "agreement": {"margin": 1.0, "all methods": {"on_each_member's_sign": {"agree": 2, "disagree": 0}, "on_each_pair's_order": {"agree": 1, "disagree": 0}}, "HSE06 against r²SCAN": {"on_each_member's_sign": {"agree": 2, "disagree": 0}, "on_each_pair's_order": {"agree": 1, "disagree": 0}, "mean_difference": -0.55, "mean_absolute_difference_as_percent_of_the_mean_size": 1.0, "mean_absolute_difference_in_changes_between_members_as_percent_of_their_mean_size": 3.4}, "PBEsol against r²SCAN": {"on_each_member's_sign": {"agree": 2, "disagree": 0}, "on_each_pair's_order": {"agree": 1, "disagree": 0}, "mean_difference": -0.5, "mean_absolute_difference_as_percent_of_the_mean_size": 0.9, "mean_absolute_difference_in_changes_between_members_as_percent_of_their_mean_size": 1.4}}}, {"quantity": "the guest's mean stiffness against being moved alone, as a change in per cent from that of the atom that it replaces", "methods_and_checks": ["Each value is from VASP's force constants in that method, our T-matrix for one defect, and phono3py's Boltzmann equation, with our own sum over the three lowest branches. HSE06 and PBEsol take part of their force constants from r²SCAN, so the three aren't independent. Scattering by free carriers is left out, and for dopants that give them the measured added resistivity is typically four times r²SCAN's. For other impurities r²SCAN's is typically off by a factor of 1.6, either way. Both missed our pass mark of 1.5."], "members": [{"member": "Mo", "r²SCAN": 117.0, "HSE06": 129.0, "PBEsol": 122.0}, {"member": "W", "r²SCAN": 151.0, "HSE06": 162.0, "PBEsol": 154.0}], "agreement": {"margin": 2.0, "all methods": {"on_each_member's_sign": {"agree": 2, "disagree": 0}, "on_each_pair's_order": {"agree": 1, "disagree": 0}}, "HSE06 against r²SCAN": {"on_each_member's_sign": {"agree": 2, "disagree": 0}, "on_each_pair's_order": {"agree": 1, "disagree": 0}, "mean_difference": 11.5, "mean_absolute_difference_as_percent_of_the_mean_size": 8.6, "mean_absolute_difference_in_changes_between_members_as_percent_of_their_mean_size": 2.9}, "PBEsol against r²SCAN": {"on_each_member's_sign": {"agree": 2, "disagree": 0}, "on_each_pair's_order": {"agree": 1, "disagree": 0}, "mean_difference": 4.0, "mean_absolute_difference_as_percent_of_the_mean_size": 3.0, "mean_absolute_difference_in_changes_between_members_as_percent_of_their_mean_size": 5.9}}}]}